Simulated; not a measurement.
{"formula": "TbAgTe2", "space_group": "P-42_1m", "property": "band gap under pressure", "method": {"name": "r²SCAN+rVV10, from cells of slightly less and more volume with the shape and atoms relaxed, at 0 K", "program": "our DFT code", "known_error": "In our tests of r²SCAN on nine mostly stiff crystals without moments, the gap's dE/d ln V was on average 1.0 eV from the measured one and its dE/dP 7 meV per GPa, though a soft crystal's error per GPa can be many times that; none of those tests used our PAW files with 4f in the core."}, "notes": ["With 4f held in the core, the band edges are those of the other electrons, and the real crystal may have a 4f level between them.", "The slopes leave out spin–orbit coupling, which can change them.", "The remaining notes are on the crystal's structure and ground state.", "Tb is calculated as trivalent, with its 4f electrons held in the core, so their moment and levels are left out. Its PAW file is pslibrary's, regenerated with an added f projector that was set by agreement with VASP.", "r²SCAN+rVV10 puts Cu's and Ag's filled d levels too high, so such a compound's gap is typically 0.6 to 1.1 eV too narrow, and can close.", "The ground state's values with spin–orbit coupling are our DFT code's without it, plus the changes that VASP finds in r²SCAN, since our DFT code can't add it with our PAW files that hold 4f electrons in the core."], "structure": {"cell": {"a": 7.106, "c": 4.643}, "sites": [["Ag", "2a", 0, 0, 0], ["Tb", "2c", 0, 0.5, 0.1949], ["Te", "4e", 0.2031, 0.7031, 0.7099]], "relaxed_in": "r²SCAN+rVV10", "starting_structure": "a calculated one from the Materials Project"}, "values": {"gap_slope_with_pressure_meV_per_GPa": -26.7, "gap_slope_with_log_volume_eV": 1.26, "least_direct_gap_slope_with_log_volume_eV": 1.12, "hydrostatic_bulk_modulus_GPa": 47.1}, "ground_state": {"method": "r²SCAN+rVV10", "program": "our DFT code", "energy_above_hull_meV_per_atom": 0, "band_gap_eV": 1.06, "band_gap_with_spin_orbit_eV": 0.98, "magnetic_order_without_4f_moments": "none"}, "notes_on_the_results": {"notes": ["With 2% less and more volume (steps of 0.02 in ln V), and the shape and atoms relaxed, the pressure changes by +0.98 and −0.91 GPa, which is a bulk modulus of 47.1 GPa. Each 1% of volume changes a by 0.33% and c by 0.33%.", "The r²SCAN+rVV10 gap changes by −27 meV when squeezed and by +23 meV when stretched, so dE/d ln V is 1.26 eV and dE/dP is −26.7 meV per GPa.", "The least direct gap changes by −25 meV when squeezed and by +20 meV when stretched, so its dE/d ln V is 1.12 eV and its dE/dP is −23.9 meV per GPa."]}, "run_times": {"this_property": ["Our DFT code, r²SCAN+rVV10 relaxation in a fixed cell, 5 runs (8 atoms, 160 k-points): from 8 s (1 step) to 24 s (4 steps) on 16 vCPUs (AMD EPYC), summing to 63 s.", "Our DFT code, r²SCAN+rVV10 single point with band energies, 3 runs (8 atoms, 48 k-points, bands at 33 k-points): 15 to 16 s each on 4 vCPUs (AMD EPYC), summing to 46 s.", "Together these used 20 vCPU-minutes."]}}